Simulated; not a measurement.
{"material": "amorphous SiO₂/largely crystalline HfO₂ with an oxide layer of 50% Ca and 50% Sn", "family": "dipole layers between amorphous silica and largely crystalline hafnia", "design": {"dopant": "Sn", "codopant": "Ca", "share": 50}, "added_cations_1e14_per_cm2": {"Ca": 3.63, "Sn": 3.63}, "method": "Learned potentials made this structure. NEP89 quenched the two films, and PET-MAD relaxed them, and then, with every mass set to 25 u, melted the middle of the stack at 5000 K, held it at 3200 K for 4.5 ps, cooled it to 1400 K in 9 ps and then to 100 K, and relaxed it. r²SCAN at 500 eV (PAW, Γ point, dipole correction) then relaxed it for up to 12 steps, towards 0.12 eV/Å. Atoms tagged 0 stayed where the potentials put them, and those tagged 2 moved as one body. The undoped stacks' and crystalline oxides' values were calculated beforehand in the DFT code, with the same PAW files. A threshold shift is the vacuum step of a blank, which is the same stack with a layer of HfO₂, less this stack's.", "check_against_measurements": "This method missed its check: for six elements, differences between mean shifts were 0.32 V off, where 0.25 was allowed and predicting no change gives 0.44. That supports a large change's direction, and not its size. The other quantities are unchecked. No measured shift was compared for Ca. No measured shift was compared for Sn.", "limits": "There is no silicon channel, gate metal or fixed charge, and the layer was put at the interface by hand. The potentials have no explicit long-range electrostatics. PET-MAD's energies favour large dipoles more than r²SCAN's do, so it probably exaggerates differences between layers. The slab's free faces can set its gap. The melt's height is fixed by an assumed volume for each oxide, which the added thickness mostly repeats.", "note": "This is one small glass. Its step scatters from glass to glass by 0.6 to 1.2 V, depending on the layer, so only the mean of many is a prediction. A state's shares are as the DFT code divides it among the atoms, and another division would give other shares.", "zero_of_the_shifts": "The blank only adds HfO₂ to HfO₂, which should shift nothing, yet its vacuum step lies 0.26 ± 0.05 V from that of the stack with no layer, for an unknown cause. So the zero of these shifts is unsure by about that much, and those from the blank were mostly more negative than the measured ones.", "threshold_shift_of_all_cells_V": {"mean": -0.522, "standard_error": 0.074, "cells": 123, "mean_from_the_stack_with_no_layer": -0.273}, "r2SCAN": {"vacuum_step_hafnia_less_silica_eV": -1.818, "slab_gap_eV": 2.699, "highest_filled_state_shares": {"O": 0.94, "Si": 0.04, "Hf": 0.0, "Sn": 0.0, "Ca": 0.03}, "lowest_empty_state_shares": {"O": 0.6, "Si": 0.02, "Hf": 0.05, "Sn": 0.3, "Ca": 0.03}, "threshold_shift_V": 0.842, "largest_force_left_eV_per_angstrom": 0.358, "dopants": {"Ca": {"effective_coordination_number": 4.65, "oxygen_bond_angstrom": 2.318, "share_of_its_oxygens_on_Si": 0.56, "share_of_its_oxygens_on_Hf": 0.67}, "Sn": {"effective_coordination_number": 4.41, "oxygen_bond_angstrom": 1.995, "share_of_its_oxygens_on_Si": 0.44, "share_of_its_oxygens_on_Hf": 0.5}}, "Si_O_Si_bridges": 39, "oxygens_on_one_Si": 18, "O_O_bonds": 0}, "structure_from_the_learned_potentials": {"cell_angstrom": [10.5, 10.5, 29.0], "elements": "O O O O O O Si O Si Si Si O O O O O Si Si Si O O O O O O Si Si Si O O O Si O O O O Si O O O O Si O O O O Si Si O O Si Si O O Si O O O O O Si Si Si Si O O O Si O O O Si O O Hf O O Hf O Hf O O O Hf O Hf O O O O Hf O Hf Hf Hf Hf O O O O O O Hf O O O Hf O Hf O O O O Hf O O Hf Hf O O O Hf O O Hf O Hf O O O Hf Hf O O O Hf Hf O O O O Hf O O O O O O O Sn Ca Ca Sn O O Ca O O Sn O O Ca O Sn", "tags": "10111001101101000101001001100010000101111001000010001111001111100101010121112212222122111221211121121122211112112222121221122112211122122111222111111111111111111111", "positions_angstrom": [[8.356, 2.649, 10.004], [5.072, 6.774, 6.592], [5.792, 5.922, 9.926], [5.386, 3.648, 13.4], [2.104, 8.04, 11.686], [7.881, 7.636, 6.255], [1.552, 8.604, 6.598], [8.925, 6.501, 12.412], [4.33, 5.272, 9.87], [4.148, 9.952, 6.43], [6.949, 0.848, 11.614], [3.349, 5.917, 11.002], [2.979, 3.093, 6.5], [3.382, 2.639, 12.65], [3.766, 5.393, 8.322], [9.77, 1.144, 8.687], [4.413, 2.364, 6.731], [7.592, 7.39, 12.713], [8.202, 1.289, 9.091], [0.711, 1.566, 13.866], [1.189, 4.68, 8.081], [5.832, 3.13, 6.423], [0.716, 9.872, 10.113], [2.469, 7.542, 7.462], [9.342, 5.638, 5.534], [1.903, 6.534, 11.153], [1.06, 9.293, 11.591], [9.357, 4.074, 5.981], [6.7, 7.83, 8.447], [0.802, 9.751, 7.461], [1.225, 6.714, 9.718], [0.252, 5.694, 8.942], [4.373, 0.968, 5.883], [9.897, 6.681, 7.942], [2.63, 5.498, 5.999], [7.012, 7.762, 11.251], [3.447, 0.871, 8.884], [8.38, 1.418, 12.247], [6.568, 8.472, 18.96], [4.451, 3.812, 10.547], [0.882, 5.657, 12.087], [7.42, 2.819, 6.703], [1.883, 1.278, 8.701], [6.652, 6.563, 13.777], [0.444, 3.66, 5.893], [4.423, 2.023, 8.319], [1.805, 4.212, 6.625], [0.62, 0.262, 8.7], [5.954, 2.096, 11.375], [3.784, 10.035, 8.023], [9.432, 7.019, 6.402], [6.34, 7.835, 6.869], [2.034, 10.283, 12.46], [9.758, 5.155, 10.094], [6.048, 7.547, 9.928], [9.145, 3.289, 14.871], [8.34, 2.939, 5.295], [7.462, 1.465, 7.636], [4.72, 8.356, 10.131], [3.463, 0.802, 10.52], [4.831, 3.083, 11.946], [9.802, 5.353, 11.721], [5.876, 9.237, 17.699], [3.541, 6.37, 7.047], [8.438, 3.956, 7.379], [7.401, 0.278, 10.101], [2.795, 9.296, 5.725], [9.2, 2.564, 11.391], [5.598, 9.187, 6.305], [9.231, 3.936, 12.232], [0.24, 7.899, 5.858], [9.928, 1.944, 14.825], [7.896, 3.151, 21.687], [9.103, 1.353, 20.012], [5.804, 6.661, 15.534], [9.207, 8.098, 15.805], [7.896, 10.152, 21.688], [4.058, 1.397, 22.184], [6.588, 5.024, 19.801], [1.392, 6.646, 23.279], [7.94, 1.399, 23.644], [10.424, 6.648, 21.885], [10.423, 3.148, 21.887], [5.246, 4.925, 18.287], [2.687, 4.897, 23.655], [1.392, 3.146, 23.28], [1.023, 6.47, 16.736], [5.721, 1.918, 15.988], [6.435, 3.263, 18.077], [7.939, 4.898, 23.642], [6.647, 3.145, 23.274], [3.854, 8.351, 20.089], [9.31, 4.897, 22.172], [7.78, 3.216, 19.611], [10.27, 1.384, 18.24], [5.295, 1.572, 18.187], [0.246, 1.396, 23.7], [0.898, 9.365, 15.602], [1.773, 0.36, 17.881], [5.5, 1.396, 23.705], [3.484, 1.154, 15.064], [3.932, 6.958, 14.95], [1.393, 10.145, 23.28], [0.246, 4.898, 23.701], [2.646, 6.65, 21.698], [4.445, 10.013, 18.06], [7.84, 6.655, 19.458], [9.055, 4.855, 20.005], [2.845, 9.965, 19.426], [10.422, 10.146, 21.889], [8.941, 0.594, 14.884], [3.702, 6.308, 17.797], [5.17, 10.146, 21.892], [6.646, 6.645, 23.273], [2.687, 1.4, 23.656], [5.499, 8.395, 23.705], [9.663, 9.292, 14.33], [9.31, 1.397, 22.172], [0.954, 2.58, 19.163], [2.645, 3.151, 21.697], [7.897, 6.65, 21.687], [2.631, 6.714, 19.536], [1.536, 8.343, 18.925], [2.687, 8.399, 23.654], [4.059, 8.396, 22.182], [8.827, 8.403, 20.152], [10.435, 8.171, 17.331], [5.5, 4.896, 23.705], [7.939, 8.398, 23.642], [3.922, 3.189, 18.037], [7.936, 10.13, 19.535], [2.663, 3.335, 19.619], [0.245, 8.395, 23.702], [5.171, 3.146, 21.892], [6.658, 6.195, 17.471], [6.647, 10.145, 23.274], [9.31, 8.396, 22.172], [1.547, 5.077, 19.392], [9.524, 9.969, 18.16], [8.956, 2.927, 17.915], [5.171, 6.645, 21.89], [4.058, 4.896, 22.184], [2.645, 10.152, 21.698], [3.977, 4.982, 20.05], [5.84, 8.605, 16.223], [3.696, 1.364, 19.906], [0.252, 2.168, 11.063], [7.891, 8.736, 13.578], [0.292, 1.797, 16.275], [2.732, 5.89, 16.03], [7.385, 3.535, 16.048], [6.612, 10.483, 14.843], [1.842, 0.569, 15.828], [6.122, 10.422, 12.622], [6.837, 0.069, 17.611], [10.367, 4.772, 18.056], [10.282, 8.986, 12.468], [5.253, 4.712, 16.012], [1.86, 1.658, 12.002], [2.583, 4.022, 15.454], [6.549, 1.378, 19.745], [4.184, 9.51, 11.785], [9.325, 6.763, 18.168], [4.299, 3.063, 15.018]]}, "structure_after_r2SCAN": {"cell_angstrom": [10.5, 10.5, 29.0], "elements": "O O O O O O Si O Si Si Si O O O O O Si Si Si O O O O O O Si Si Si O O O Si O O O O Si O O O O Si O O O O Si Si O O Si Si O O Si O O O O O Si Si Si Si O O O Si O O O Si O O Hf O O Hf O Hf O O O Hf O Hf O O O O Hf O Hf Hf Hf Hf O O O O O O Hf O O O Hf O Hf O O O O Hf O O Hf Hf O O O Hf O O Hf O Hf O O O Hf Hf O O O Hf Hf O O O O Hf O O O O O O O Sn Ca Ca Sn O O Ca O O Sn O O Ca O Sn", "tags": "10111001101101000101001001100010000101111001000010001111001111100101010121112212222122111221211121121122211112112222121221122112211122122111222111111111111111111111", "positions_angstrom": [[8.337, 2.633, 10.02], [5.072, 6.774, 6.592], [5.837, 5.976, 9.952], [5.607, 3.52, 13.157], [2.087, 7.98, 11.727], [7.881, 7.636, 6.255], [1.552, 8.604, 6.598], [9.186, 6.577, 12.3], [4.398, 5.296, 9.834], [4.148, 9.952, 6.43], [6.954, 0.751, 11.527], [3.402, 5.89, 10.977], [2.979, 3.093, 6.5], [3.438, 2.755, 12.438], [3.766, 5.393, 8.322], [9.77, 1.144, 8.687], [4.413, 2.364, 6.731], [7.847, 7.469, 12.566], [8.202, 1.289, 9.091], [1.001, 1.713, 13.717], [1.189, 4.68, 8.081], [5.832, 3.13, 6.423], [0.786, 9.842, 10.072], [2.469, 7.542, 7.462], [9.342, 5.638, 5.534], [1.944, 6.476, 11.145], [1.106, 9.281, 11.553], [9.357, 4.074, 5.981], [6.7, 7.83, 8.447], [0.802, 9.751, 7.461], [1.222, 6.702, 9.738], [0.252, 5.694, 8.942], [4.373, 0.968, 5.883], [9.897, 6.681, 7.942], [2.63, 5.498, 5.999], [7.25, 7.81, 11.114], [3.447, 0.871, 8.884], [8.326, 1.39, 12.242], [6.905, 8.384, 18.683], [4.613, 3.811, 10.387], [1.0, 5.487, 12.048], [7.42, 2.819, 6.703], [1.883, 1.278, 8.701], [6.953, 6.512, 13.541], [0.444, 3.66, 5.893], [4.423, 2.023, 8.319], [1.805, 4.212, 6.625], [0.62, 0.262, 8.7], [5.907, 1.913, 11.158], [3.784, 10.035, 8.023], [9.432, 7.019, 6.402], [6.34, 7.835, 6.869], [2.069, 10.296, 12.406], [9.8, 5.075, 10.083], [6.129, 7.583, 9.943], [9.798, 3.672, 14.973], [8.34, 2.939, 5.295], [7.462, 1.465, 7.636], [4.823, 8.402, 10.215], [3.474, 0.774, 10.506], [4.92, 3.023, 11.75], [9.902, 5.283, 11.701], [6.182, 9.119, 17.435], [3.541, 6.37, 7.047], [8.438, 3.956, 7.379], [7.494, 0.188, 10.06], [2.795, 9.296, 5.725], [9.197, 2.518, 11.395], [5.598, 9.187, 6.305], [9.233, 3.904, 12.244], [0.24, 7.899, 5.858], [10.396, 2.226, 14.802], [8.271, 3.062, 21.284], [9.455, 1.272, 19.655], [6.112, 6.566, 15.268], [9.324, 8.378, 15.651], [8.27, 10.064, 21.285], [4.432, 1.309, 21.782], [6.935, 4.923, 19.454], [1.767, 6.558, 22.877], [8.315, 1.311, 23.242], [10.799, 6.56, 21.483], [10.798, 3.06, 21.485], [5.613, 4.815, 17.941], [3.062, 4.808, 23.253], [1.767, 3.058, 22.877], [1.323, 6.56, 16.147], [5.946, 1.801, 15.715], [6.833, 3.17, 17.691], [8.314, 4.81, 23.24], [7.022, 3.057, 22.871], [4.14, 8.226, 19.676], [9.684, 4.809, 21.769], [8.191, 3.147, 19.217], [10.723, 1.295, 18.0], [5.649, 1.469, 17.913], [0.621, 1.308, 23.297], [1.094, 9.416, 15.192], [2.175, 0.16, 17.432], [5.875, 1.307, 23.302], [3.792, 1.052, 14.615], [4.274, 6.892, 14.554], [1.768, 10.057, 22.877], [0.62, 4.81, 23.299], [3.021, 6.562, 21.295], [4.784, 9.935, 17.759], [8.234, 6.54, 19.062], [9.424, 4.806, 19.6], [3.162, 9.875, 19.072], [10.797, 10.058, 21.486], [9.233, 1.027, 14.876], [4.037, 6.234, 17.405], [5.545, 10.058, 21.49], [7.021, 6.557, 22.87], [3.062, 1.312, 23.254], [5.874, 8.307, 23.302], [9.741, 9.607, 14.214], [9.685, 1.309, 21.77], [1.529, 1.93, 19.232], [3.02, 3.063, 21.294], [8.272, 6.562, 21.284], [2.916, 6.567, 19.14], [1.839, 8.203, 18.556], [3.062, 8.311, 23.251], [4.434, 8.308, 21.78], [9.223, 8.304, 19.734], [10.754, 8.162, 16.979], [5.874, 4.808, 23.302], [8.314, 8.31, 23.239], [4.276, 3.079, 17.657], [8.311, 10.042, 19.156], [2.977, 3.206, 19.208], [0.62, 8.307, 23.299], [5.545, 3.058, 21.49], [6.999, 6.14, 17.174], [7.022, 10.057, 22.872], [9.685, 8.308, 21.769], [1.888, 4.852, 18.705], [9.933, 9.953, 17.84], [9.434, 2.832, 17.62], [5.546, 6.557, 21.488], [4.432, 4.808, 21.781], [3.02, 10.064, 21.295], [4.276, 4.882, 19.655], [6.049, 8.484, 15.97], [4.162, 1.265, 19.533], [0.237, 2.099, 11.079], [8.03, 8.818, 13.461], [0.891, 1.958, 16.132], [3.048, 5.884, 15.646], [7.726, 3.24, 15.61], [6.618, 10.373, 14.69], [2.162, 0.524, 15.445], [6.136, 10.321, 12.53], [7.164, -0.066, 17.266], [10.646, 4.748, 17.166], [10.287, 9.104, 12.388], [5.622, 4.601, 15.694], [1.984, 1.666, 11.815], [2.873, 3.993, 15.188], [6.957, 1.298, 19.397], [4.175, 9.417, 11.891], [9.693, 6.68, 17.712], [4.559, 2.989, 14.794]]}, "run_times": ["melt and quench of 2 cells with the learned potential PET-MAD, 64 runs (164 atoms): 2,916 to 5,098 s each on 4 vCPUs (AMD EPYC, Intel Xeon).", "r²SCAN relaxation, 128 runs (164 atoms): 119 to 1,020 s each on 16 vCPUs (AMD EPYC, Intel Xeon).", "HSE06 single point, 2 runs (164 atoms): 821 to 843 s each on 16 vCPUs (Intel Xeon)."]}